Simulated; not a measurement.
{"formula": "BiGaTe", "space_group": "Pm", "property": "band gap under pressure", "method": {"name": "r²SCAN+rVV10, from cells of slightly less and more volume with the shape and atoms relaxed, at 0 K", "program": "dft", "known_error": "In our tests of r²SCAN on nine mostly stiff crystals without moments, the gap's dE/d ln V was on average 1.0 eV from the measured one and its dE/dP 7 meV per GPa, though a soft crystal's error per GPa can be many times that."}, "notes": ["Its molecules, chains or layers are only weakly bound to one another, so the modulus, and any slope per GPa, is rough.", "The remaining notes are on the crystal's structure and ground state.", "The ground state's two gaps alone don't show whether spin–orbit coupling has inverted the bands.", "Without spin–orbit coupling, the gap in r²SCAN+rVV10 of a compound of Pb, Bi or Po can be far wider than the real one, as it is in PbTe and Bi₂Te₃.", "With spin–orbit coupling a gap in r²SCAN+rVV10 is usually too narrow, unless the bands are inverted, so it needn't be nearer the real one than the gap without."], "caution": "Some of these results are doubtful; see the notes after them.", "structure": {"cell": {"a": 6.856, "b": 4.163, "c": 7.632, "beta": 106.73}, "sites": [["Bi", "1a", 0, 0, 0], ["Bi", "1b", 0.3189, 0.5, 0.0157], ["Ga", "1a", 0.0438, 0, 0.3646], ["Ga", "1b", 0.5022, 0.5, 0.3856], ["Te", "1a", 0.4261, 0, 0.5795], ["Te", "1b", 0.9066, 0.5, 0.5156]], "relaxed_in": "r²SCAN+rVV10", "starting_structure": "a calculated one from the Alexandria database"}, "values": {"gap_slope_with_pressure_meV_per_GPa": -124, "gap_slope_with_log_volume_eV": 2.51, "least_direct_gap_slope_with_log_volume_eV": 1.8, "hydrostatic_bulk_modulus_GPa": 20.3}, "ground_state": {"method": "r²SCAN+rVV10", "program": "dft", "energy_above_hull_meV_per_atom": 50, "band_gap_eV": 0.99, "band_gap_with_spin_orbit_eV": 0.44, "magnetic_order": "none"}, "notes_on_the_results": {"notes": ["With 2% less and more volume (steps of 0.02 in ln V), and the shape and atoms relaxed, the pressure changes by +0.44 and −0.37 GPa, which is a bulk modulus of 20.3 GPa. Each 1% of volume changes a by 0.25%, b by 0.15% and c by 0.57%, and the angles too.", "The r²SCAN+rVV10 gap changes by −52 meV when squeezed and by +48 meV when stretched, so dE/d ln V is 2.51 eV and dE/dP is −123.9 meV per GPa.", "The least direct gap changes by −37 meV when squeezed and by +35 meV when stretched, so its dE/d ln V is 1.80 eV and its dE/dP is −88.9 meV per GPa.", "Spin–orbit coupling more than halves the gap in r²SCAN+rVV10, so these values, which leave it out, may be far off."]}, "run_times": {"this_property": ["r²SCAN+rVV10 relaxation in a fixed cell, 7 runs (6 atoms, 180 k-points): from 12 s (3 steps) to 23 s (4 steps) on 16 vCPUs (AMD EPYC), summing to 2.0 min.", "r²SCAN+rVV10 single point with band energies, 3 runs (6 atoms, 50 k-points, bands at 59 k-points): 16 to 17 s each on 4 vCPUs (AMD EPYC), summing to 50 s.", "Together these used 36 vCPU-minutes."]}}